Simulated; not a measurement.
{"formula": "MgCuP", "space_group": "P4/nmm", "property": "band gap", "method": {"name": "HSE06, without phonons or spin–orbit coupling, but for the values that name the coupling", "program": "dft", "known_error": "In our tests on 80 compounds of Cu or Ag, HSE06 missed the measured gap by 0.35 eV on average, and was usually too narrow."}, "notes": ["HSE06's band edges were sought on its k-mesh, at points where the ground state's bands lie at or near their edges, and where its own levels pointed to a narrower gap. So a place that symmetry doesn't fix is usually taken from those bands, and is only rough.", "Coordinates of k are in the reciprocal axes of the conventional cell."], "caution": "The crystal's structure or ground state is in some doubt; see the notes after the results.", "values": {"band_gap_eV": 0.67, "gap_type": "indirect", "valence_top_at": "Γ", "conduction_bottom_at": "near k = (0.45, 0.45, 0)", "least_direct_gap_eV": 1.22, "least_direct_gap_at": "Γ", "band_gap_with_spin_orbit_eV": 0.66}, "structure": {"origin_choice": 2, "cell": {"a": 3.827, "c": 6.129}, "sites": [["Mg", "2c", 0.25, 0.25, 0.3325], ["Cu", "2a", 0.75, 0.25, 0], ["P", "2c", 0.25, 0.25, 0.7529]], "relaxed_in": "r²SCAN", "starting_structure": "a calculated one from the Alexandria database"}, "ground_state": {"method": "r²SCAN", "program": "dft", "energy_above_hull_meV_per_atom": 19, "band_gap_eV": 0.43, "magnetic_order": "none"}, "notes_on_the_results": {"notes": ["The gap with spin–orbit coupling is HSE06's, less the 0.01 eV that the coupling takes from the gap in r²SCAN on this structure.", "The remaining notes are on the crystal's structure and ground state.", "The crystal lies 19 meV per atom above another structure of this formula, one from the Materials Project in space group Pnma."]}, "run_times": {"this_property": ["HSE06 single point with band energies (6 atoms, 245 k-points, bands at 5 k-points): 57 s on 16 vCPUs (AMD EPYC).", "r²SCAN+SOC single point with band energies (6 atoms, 150 k-points, with a search for the band edges): 43 s on 16 vCPUs (AMD EPYC).", "Together these used 27 vCPU-minutes.", "Of these, the runs added for a study of the band edges with spin–orbit coupling used 11 vCPU-minutes."]}}